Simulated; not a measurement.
{"formula": "V2O3(SeO3)2", "space_group": "P2_1/c", "property": "point defect", "of": {"defect": "F on O's site", "site": ["O", "4e", 0.0643, 0.537, 0.8412]}, "method": {"name": "DD-RSH-CAM supercell at one k-point, with the atoms held where r²SCAN+rVV10 left them after a search in PBEsol, and corrected for its size", "program": "Our DFT code for the hybrid's energies, with VASP 6.6.1 for the search and the defect's orbitals, our DFT code for the band gap and the permittivities, and pydefect 0.10.1 for the correction", "known_error": "Seventeen donors' levels were 0.19 eV from measured ones on average, but the six deeper than 0.1 eV were 0.4 off and the worst 1.7. Those checks against measurement, and any on this hybrid's levels in the notes, took its energies from VASP, and weren't repeated with our DFT code's, which are used here."}, "notes": ["Only the nearest neighbours are listed, so longer bonds may be left out.", "The remaining notes are on the crystal's structure and ground state.", "In our tests on thirteen oxides of pentavalent V, the gap in r²SCAN was from 13% narrower than the measured one to 30% wider, and more often wider."], "caution": "Some of these results are doubtful; see the notes after them.", "structure": {"cell": {"a": 7.046, "b": 7.008, "c": 13.91, "beta": 101.2}, "sites": [["V", "4e", 0.0385, 0.1688, 0.4253], ["V", "4e", 0.388, 0.1286, 0.6313], ["Se", "4e", 0.0435, 0.72, 0.3581], ["Se", "4e", 0.4016, 0.6787, 0.6266], ["O", "4e", 0.0643, 0.537, 0.8412], ["O", "4e", 0.0918, 0.6967, 0.4829], ["O", "4e", 0.1708, 0.1707, 0.8932], ["O", "4e", 0.1864, 0.0618, 0.5305], ["O", "4e", 0.2023, 0.7355, 0.1656], ["O", "4e", 0.2025, 0.1924, 0.1654], ["O", "4e", 0.4672, 0.0974, 0.766], ["O", "4e", 0.4717, 0.7281, 0.4073], ["O", "4e", 0.4924, 0.1029, 0.3867]], "relaxed_in": "r²SCAN+rVV10", "starting_structure": "a calculated one from the Materials Project"}, "values": {"host_band_gap_eV": 4.66, "stable_charges": [1, 0], "further_charges_may_be_stable": true, "transition_levels": [{"charges": "+1/0", "above_valence_band_eV": 2.56, "below_conduction_band_eV": 2.1}]}, "ground_state": {"method": "r²SCAN+rVV10", "program": "our DFT code", "energy_above_hull_meV_per_atom": 0, "magnetic_order": "none"}, "notes_on_the_results": {"notes": ["Charges from +1 to −1 were calculated, in a supercell of 104 atoms whose images lie 9.9 Å apart. There, at one mean-value k-point, away from Γ, VASP relaxed twelve defect structures with PBEsol, and then, with r²SCAN+rVV10, the best at each charge that the defect held. A relaxation stops, often at its first step in the second functional, once it is predicted to gain under 4 meV more in the first or 8 meV in the second, and that gain is counted. One that runs out of steps may have up to 50 meV left. The size correction (after Kumagai and Oba) uses a static permittivity of 5 to 26 by axis. Of three sites it is on the one that is lowest at a charge of +1, by 0.07 and 0.49 eV in PBEsol. Its other charges were started only there, and on another site its levels may differ. Of the nine sites that O has, only three were calculated.", "VASP then ran DD-RSH-CAM on two of the defect's structures and on the perfect cell, with the atoms held. Those are the states that were stable in r²SCAN or might become so, and the hybrid hasn't tested any other charge. The valence-band top is the perfect cell's highest level, moved by r²SCAN's step from its k-point to the true top, and the gap of 4.7 eV is DD-RSH-CAM's by our DFT code. DD-RSH-CAM's share of exact exchange falls from 100% at short range to 23% at long range, which is the inverse of the crystal's electronic permittivity, and is half way between at 0.4 Å. Where a band edge is made of d levels whose shell isn't full, DD-RSH-CAM's gap can be far too wide: by 1 to 3 eV in the monoxides from MnO to NiO (Liu et al., 2020, J. Phys.: Condens. Matter 32, 015502). In our tests it is 0.7 eV too wide in TiO₂, whose shell is empty, and in LiCoO₂, whose cobalt has no moment, it is 6.5 eV where HSE06 gives 4.2. Our DFT code then ran each of VASP's DD-RSH-CAM supercells again, with its own PAW files, starting from VASP's spins, and sought no other spin. The hybrid's energies and forces, the potentials for its size corrections and the perfect cell's levels are all our DFT code's. VASP's runs give only the shapes and heights of the defect's orbitals, which decide whether a state counts, and the atoms' shares of the spin.", "As the Fermi level rises through the gap, the defect's charge goes from +1 to 0. (+1/0) lies 2.56 eV above the valence-band top and 2.10 eV below the conduction-band bottom. No negative state was found to be stable in the gap (but no starting structure put a second electron into the first one's distortion).", "Counting from the valence-band top, the study from r²SCAN+rVV10's energies, in HSE06's gap of 3.3 eV, has (+1/0) at 2.60 eV. That puts (+1/0) 0.70 eV below HSE06's conduction-band bottom. That study's energy at a charge of 0 isn't plain r²SCAN's, whose self-interaction tends to spread a carrier. The trapped electron's energy is taken from its orbital, as calculated in the same structure without that carrier.", "At a charge of +1, it has 1 V at 1.83 Å, where O had 1 Se at 1.73 Å and 1 V at 1.89 Å (of which 1 Se is now 2.53 Å away). At a charge of 0, with one unpaired electron and 75% of the atoms' spin on one V, it has 1 V at 1.90 Å, where O had 1 Se at 1.73 Å and 1 V at 1.89 Å (of which 1 Se is now 2.34 Å away).", "At a charge of +1, DD-RSH-CAM leaves a force of 2.5 eV/Å, net of any in the perfect cell, on an atom, so that state might gain up to some tenths of an eV by relaxing. With self-interaction taken out, the study in r²SCAN traps an electron 0.70 eV from the conduction-band bottom, at a charge of 0. Methods can differ by half an eV or more on such a carrier, even on one structure.", "At a charge of −1 the extra electrons spread widely from each of the search's usual starting structures that settled in PBEsol, whose conduction band lies too low. So four distorted starting structures were relaxed again at a k-point where that band lies 0.06 eV higher. None gave a settled structure with those electrons localised in the gap. A DX centre isn't ruled out.", "The remaining notes are on the crystal's structure and ground state.", "Learned potentials relaxed some other structures of this formula and put them higher, and DFT didn't calculate them, so one may still be lower."]}, "run_times": {"this_property": ["Our DFT code, r²SCAN DFPT permittivity and Born charges with their ground state (52 atoms, 24 k-points, further k-points of its own for the field's response): 44 s on 16 vCPUs (AMD EPYC).", "Our DFT code, RPA@r²SCAN dielectric matrix at one q-point with its ground state (52 atoms, 2 k-points, 2,811 empty bands, 100 eV screening cutoff): 4.7 min on 16 vCPUs (AMD EPYC).", "Our DFT code, DD-RSH-CAM single point (52 atoms, 18 k-points): 8.1 min on 32 vCPUs (AMD EPYC).", "Our DFT code, r²SCAN single point, 2 runs (52 atoms): 10 s (18 k-points) and 24 s (72 k-points) on 16 vCPUs (AMD EPYC).", "Our DFT code, r²SCAN single point with band energies, 3 runs (52 atoms): from 13 s (18 k-points, bands at 5 k-points) to 37 s (18 k-points, bands at 66 k-points) on 16 vCPUs (AMD EPYC), summing to 64 s.", "Our DFT code, HSE06 single point (52 atoms, 18 k-points): 4.8 min on 32 vCPUs (AMD EPYC).", "Our DFT code, r²SCAN DFPT Γ-point phonons, permittivity and Born charges with their ground state (52 atoms, 24 k-points, further k-points of its own for the field's response): 5.8 min on 16 vCPUs (AMD EPYC).", "pydefect, finite-size charge corrections, 16 runs: 2 to 5 s each on 4 vCPUs (AMD EPYC), summing to 55 s.", "Our DFT code, DD-RSH-CAM single point of a supercell, 3 runs (104 atoms, 1 k-point): from 19 min to 25 min (spin-polarised) on 4 vCPUs (Intel Xeon), summing to 63 min.", "Its runs, timed or not, include those on the perfect crystal, and the semilocal search for the defect's structures."]}}